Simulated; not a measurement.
{"formula": "Sc5MnRh6", "space_group": "Immm", "property": "orbital make-up of the electronic states", "method": {"name": "r²SCAN, with Löwdin's projections of the states", "program": "our DFT code", "known_error": "In our tests on 61 crystals, our DFT code and VASP agreed within 0.05 eV on a centre and 1 point on a share nine times in ten, but another choice of orbitals often changes a share by 10 to 60% of itself, and typically moves a centre by 0.1 eV, or by 0.3 for an early metal's d and 0.7 for a metal's p."}, "notes": ["Our DFT code projects the states on free atoms' orbitals, made orthogonal by Löwdin's method, and our own script averages over energy, so counts and shares are approximate.", "A shell's centre is the mean energy of the middle 80% of its filled states, over all its element's atoms, and its marks are the means around their 10% and 90% points. Its count includes its share of the bonds, so a formally empty shell has one too.", "Energies are from the Fermi level, and states are counted down to −12 eV, or −17 for Sc 3d. A shell may have gaps between its marks, so its centre is a mean and needn't be a level. Weight in a distant band can pull a mark far out, and the centre too.", "Densities of states are of both spins, and are converged to about 5%, except beside narrow peaks and in dips. Those at the Fermi level are averaged over about 0.1 eV, so beside a steep edge they take in its tail.", "The rest of the states lies in shells that aren't named, such as most elements' outer s, or in no orbital, as between the atoms. Most metals' empty p shells aren't projected on, so their neighbours' counts and shares take in part of that weight.", "The d shell of Sc is wide enough to take in part of the neighbours' states, so its weight in the filled states and at the Fermi level can be too high.", "The remaining notes are on the crystal's structure and ground state.", "r²SCAN can give a metal moments that are too large, or that the real one lacks, and can choose the wrong order."], "values": {"filled_shells": {"Sc 3d": {"electrons_per_atom": 1.8, "centre_eV": -2.68, "lower_mark_eV": -4.2, "upper_mark_eV": -0.7}, "Mn 3d": {"electrons_per_atom": 5.4, "centre_eV": -3.12, "lower_mark_eV": -4.4, "upper_mark_eV": -1.3}, "Rh 4d": {"electrons_per_atom": 8.4, "centre_eV": -2.78, "lower_mark_eV": -4.1, "upper_mark_eV": -1.5}}, "states_at_the_fermi_level_per_eV_per_atom": 0.23, "mean_states_per_eV_per_atom_in_ranges_from_the_fermi_level": {"−1.5 to 0 eV": 0.51, "−0.3 to 0 eV": 0.25, "0 to 0.3 eV": 0.25, "0 to 1.5 eV": 0.61}, "shares_at_the_fermi_level_percent": {"Sc 3d": 35, "Rh 4d": 29, "Mn 3d": 4, "the rest": 32}, "states_at_the_fermi_level_per_eV_per_atom_of_its_element": {"Sc 3d": 0.19, "Mn 3d": 0.098, "Rh 4d": 0.13}}, "structure": {"cell": {"a": 4.491, "b": 6.387, "c": 13.469}, "sites": [["Sc", "2a", 0, 0, 0], ["Sc", "4i", 0, 0, 0.3405], ["Sc", "4j", 0.5, 0, 0.1689], ["Mn", "2d", 0.5, 0, 0.5], ["Rh", "4h", 0, 0.2526, 0.5], ["Rh", "8l", 0, 0.25, 0.1663]], "relaxed_in": "r²SCAN", "starting_structure": "a calculated one from the Alexandria database"}, "ground_state": {"method": "r²SCAN", "program": "our DFT code", "energy_above_hull_meV_per_atom": 3, "magnetic_order": "ferromagnetic"}, "notes_on_the_results": {"notes": ["Within 1.5 eV of the Fermi level the density of states, per eV and atom and averaged over about 0.1 eV, is highest (1.02) at the upper end of that range. Within 1.5 eV of the Fermi level it is lowest (0.23) at the Fermi level."]}, "run_times": {"this_property": ["Our DFT code, r²SCAN single point with density of states (12 atoms, 8×8×8 k-mesh, 16×16×16 k-mesh for the density of states, spin-polarised): 2.2 min on 16 vCPUs (AMD EPYC)."]}}